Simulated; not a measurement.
{"material": "amorphous SiO₂/largely crystalline HfO₂ with an oxide layer of 50% Al and 50% Ga", "family": "dipole layers between amorphous silica and largely crystalline hafnia", "design": {"dopant": "Ga", "codopant": "Al", "share": 50}, "added_cations_1e14_per_cm2": {"Al": 3.63, "Ga": 3.63}, "method": "Learned potentials made this structure. NEP89 quenched the two films, and PET-MAD relaxed them, and then, with every mass set to 25 u, melted the middle of the stack at 5000 K, held it at 3200 K for 4.5 ps, cooled it to 1400 K in 9 ps and then to 100 K, and relaxed it. r²SCAN at 500 eV (PAW, Γ point, dipole correction) then relaxed it for up to 12 steps, towards 0.12 eV/Å. Atoms tagged 0 stayed where the potentials put them, and those tagged 2 moved as one body. The undoped stacks' and crystalline oxides' values were calculated beforehand in the DFT code, with the same PAW files. A threshold shift is the vacuum step of a blank, which is the same stack with a layer of HfO₂, less this stack's.", "check_against_measurements": "This method missed its check: for six elements, differences between mean shifts were 0.32 V off, where 0.25 was allowed and predicting no change gives 0.44. That supports a large change's direction, and not its size. The other quantities are unchecked. Measured with Al alone, in other stacks: +40 mV for each 10¹⁴/cm² (Suarez-Segovia et al., IEEE Electron Device Letters), and +0.12 V for 0.56 nm of its oxide (Zheng et al., IEEE Transactions on Electron Devices, 2022). No measured shift was compared for Ga.", "limits": "There is no silicon channel, gate metal or fixed charge, and the layer was put at the interface by hand. The potentials have no explicit long-range electrostatics. PET-MAD's energies favour large dipoles more than r²SCAN's do, so it probably exaggerates differences between layers. The slab's free faces can set its gap. The melt's height is fixed by an assumed volume for each oxide, which the added thickness mostly repeats.", "note": "This is one small glass. Its step scatters from glass to glass by 0.6 to 1.2 V, depending on the layer, so only the mean of many is a prediction. A state's shares are as the DFT code divides it among the atoms, and another division would give other shares.", "zero_of_the_shifts": "The blank only adds HfO₂ to HfO₂, which should shift nothing, yet its vacuum step lies 0.26 ± 0.05 V from that of the stack with no layer, for an unknown cause. So the zero of these shifts is unsure by about that much, and those from the blank were mostly more negative than the measured ones.", "threshold_shift_of_all_cells_V": {"mean": 0.173, "standard_error": 0.076, "cells": 128, "mean_from_the_stack_with_no_layer": 0.437}, "r2SCAN": {"vacuum_step_hafnia_less_silica_eV": -1.497, "slab_gap_eV": 4.368, "highest_filled_state_shares": {"O": 0.95, "Si": 0.02, "Hf": 0.01, "Al": 0.01, "Ga": 0.0}, "lowest_empty_state_shares": {"O": 0.42, "Si": 0.01, "Hf": 0.52, "Al": 0.02, "Ga": 0.03}, "threshold_shift_V": -0.148, "largest_force_left_eV_per_angstrom": 0.102, "dopants": {"Al": {"effective_coordination_number": 3.95, "oxygen_bond_angstrom": 1.774, "share_of_its_oxygens_on_Si": 0.31, "share_of_its_oxygens_on_Hf": 0.54}, "Ga": {"effective_coordination_number": 4.02, "oxygen_bond_angstrom": 1.868, "share_of_its_oxygens_on_Si": 0.43, "share_of_its_oxygens_on_Hf": 0.43}}, "Si_O_Si_bridges": 42, "oxygens_on_one_Si": 12, "O_O_bonds": 0}, "structure_from_the_learned_potentials": {"cell_angstrom": [10.5, 10.5, 28.0], "elements": "O Si Si O O Si Si O O Si O O Si O O O O O Si O O O O O O O O O Si O O Si O O O Si Si O O O Si O O O Si O O Si O O Si Si Si O Si O O O O Si O O Si Si Si O Si Si O O O O O O Hf O Hf Hf O O O O Hf Hf O Hf O O O O O O Hf Hf O O Hf Hf O O Hf O O Hf Hf O O O O Hf Hf O O Hf O O Hf O O O O O Hf O O Hf O Hf O Hf O O O O Hf O O O Hf O O O O Hf Al Al O O O O O Al O O O O Al Ga Ga O O Ga O Ga", "tags": "01110100000101101000111101010101000000001111011110100011100101011101100111221122212122111222121122112212222111121121112212121211122222121122112111111111111111111111", "positions_angstrom": [[0.079, 10.281, 7.434], [9.47, 2.078, 10.477], [7.764, 5.465, 11.065], [1.342, 3.454, 9.516], [1.404, 2.57, 7.23], [7.315, 3.354, 8.842], [5.028, 10.358, 6.799], [2.867, 2.865, 5.12], [10.083, 4.404, 7.454], [9.795, 4.608, 5.843], [2.537, 8.238, 8.203], [8.848, 2.951, 9.256], [1.362, 2.436, 5.609], [8.61, 8.646, 12.176], [6.001, 0.147, 10.896], [9.0, 10.304, 5.275], [8.999, 6.48, 10.768], [5.268, 10.115, 8.378], [1.043, 3.939, 8.03], [8.203, 4.44, 5.491], [0.009, 8.5, 9.905], [6.445, 6.202, 11.663], [2.432, 1.984, 11.681], [2.086, 9.964, 12.58], [4.459, 1.349, 6.495], [4.093, 0.826, 13.408], [0.972, 0.906, 5.219], [5.827, 8.195, 10.071], [0.024, 10.211, 5.797], [2.256, 4.61, 11.563], [4.045, 9.175, 6.266], [6.65, 1.689, 11.06], [6.815, 3.069, 7.274], [0.403, 8.743, 5.276], [2.076, 5.134, 7.636], [9.358, 0.05, 8.487], [3.682, 5.298, 7.857], [0.218, 3.483, 5.082], [10.279, 6.094, 5.393], [7.656, 1.917, 5.156], [5.343, 7.371, 11.424], [10.296, 9.969, 14.215], [8.326, 4.41, 12.239], [6.135, 2.546, 12.284], [0.621, 7.326, 6.016], [3.883, 5.228, 9.449], [8.242, 1.499, 11.353], [6.36, 9.624, 9.531], [7.982, 9.663, 9.218], [2.228, 7.192, 5.805], [0.566, 6.676, 15.248], [4.264, 2.882, 5.966], [7.805, 0.562, 6.02], [8.265, 0.832, 7.566], [2.504, 0.96, 12.994], [6.336, 2.31, 9.611], [7.236, 4.791, 9.635], [6.435, 10.212, 6.016], [4.238, 3.925, 7.224], [2.86, 5.788, 10.601], [4.31, 6.599, 7.104], [1.591, 6.517, 9.898], [3.308, 7.849, 6.814], [1.568, 3.207, 11.102], [1.104, 7.724, 8.923], [10.108, 0.806, 9.698], [7.058, 3.302, 5.704], [9.749, 7.854, 11.296], [3.826, 6.79, 11.379], [5.545, 3.432, 5.087], [0.199, 7.421, 7.6], [0.003, 2.848, 11.47], [6.669, 5.792, 16.913], [5.227, 8.355, 12.666], [4.217, 3.826, 21.392], [0.335, 3.828, 22.867], [5.715, 9.085, 18.817], [2.952, 7.376, 17.627], [5.632, 5.581, 20.909], [3.103, 5.576, 21.104], [2.777, 0.324, 22.915], [5.14, 0.554, 16.246], [6.88, 2.075, 22.493], [0.261, 5.551, 18.686], [8.354, 5.576, 21.104], [6.881, 9.074, 22.493], [6.343, 2.238, 14.848], [1.886, 9.275, 17.522], [0.457, 5.261, 14.431], [8.026, 7.324, 22.916], [5.586, 3.829, 22.864], [5.63, 2.078, 20.907], [5.664, 5.664, 18.698], [1.632, 9.073, 22.494], [9.665, 7.251, 19.243], [9.233, 5.415, 17.258], [1.631, 5.574, 22.495], [4.218, 7.326, 21.394], [7.253, 8.361, 15.672], [9.402, 8.977, 17.438], [1.631, 2.075, 22.492], [0.336, 0.328, 22.866], [7.961, 4.379, 14.811], [9.469, 3.826, 21.392], [9.468, 7.327, 21.393], [0.335, 7.33, 22.869], [0.381, 2.079, 20.909], [9.35, 2.454, 13.992], [9.926, 0.344, 19.208], [8.479, 9.024, 14.17], [8.208, 7.291, 16.992], [3.104, 9.075, 21.104], [3.917, 5.557, 17.437], [7.75, 4.128, 16.792], [8.027, 0.324, 22.915], [8.072, 2.319, 17.735], [8.712, 0.395, 17.48], [7.063, 4.195, 19.072], [2.776, 7.322, 22.917], [3.103, 2.077, 21.103], [10.423, 1.466, 16.705], [8.353, 9.076, 21.104], [3.333, 0.279, 17.511], [2.777, 3.825, 22.918], [9.831, 3.825, 19.329], [9.467, 0.326, 21.391], [4.486, 0.338, 19.168], [6.308, 2.383, 18.913], [8.241, 0.282, 15.556], [4.216, 0.326, 21.392], [5.585, 0.33, 22.865], [0.382, 5.58, 20.91], [8.354, 2.077, 21.103], [5.585, 7.329, 22.868], [0.383, 8.875, 18.83], [0.382, 9.079, 20.908], [2.072, 1.177, 18.718], [4.352, 8.879, 17.333], [6.882, 5.574, 22.494], [5.632, 9.079, 20.91], [4.418, 7.315, 19.282], [7.008, 0.177, 18.593], [8.027, 3.824, 22.917], [0.456, 2.204, 18.659], [1.104, 8.85, 13.447], [6.544, 0.485, 15.166], [1.136, 6.414, 16.802], [1.644, 7.772, 14.736], [6.944, 7.523, 18.649], [1.69, 7.203, 19.121], [4.496, 3.734, 19.271], [10.451, 1.231, 14.816], [0.424, 7.655, 12.367], [3.356, 2.361, 16.636], [9.54, 7.35, 15.206], [6.799, 10.248, 13.633], [4.948, 2.285, 15.906], [9.582, 4.334, 13.797], [5.229, 10.116, 12.691], [5.742, 3.251, 17.129], [1.577, 3.946, 18.288], [7.426, 3.004, 13.53], [1.591, 1.529, 14.209], [3.319, 3.816, 17.812]]}, "structure_after_r2SCAN": {"cell_angstrom": [10.5, 10.5, 28.0], "elements": "O Si Si O O Si Si O O Si O O Si O O O O O Si O O O O O O O O O Si O O Si O O O Si Si O O O Si O O O Si O O Si O O Si Si Si O Si O O O O Si O O Si Si Si O Si Si O O O O O O Hf O Hf Hf O O O O Hf Hf O Hf O O O O O O Hf Hf O O Hf Hf O O Hf O O Hf Hf O O O O Hf Hf O O Hf O O Hf O O O O O Hf O O Hf O Hf O Hf O O O O Hf O O O Hf O O O O Hf Al Al O O O O O Al O O O O Al Ga Ga O O Ga O Ga", "tags": "01110100000101101000111101010101000000001111011110100011100101011101100111221122212122111222121122112212222111121121112212121211122222121122112111111111111111111111", "positions_angstrom": [[0.079, 10.281, 7.434], [9.464, 2.121, 10.47], [7.733, 5.602, 10.909], [1.339, 3.502, 9.513], [1.404, 2.57, 7.23], [7.323, 3.401, 8.813], [5.028, 10.358, 6.799], [2.867, 2.865, 5.12], [10.083, 4.404, 7.454], [9.795, 4.608, 5.843], [2.537, 8.238, 8.203], [8.849, 3.024, 9.272], [1.362, 2.436, 5.609], [8.488, 8.877, 12.005], [5.972, 0.221, 10.852], [9.0, 10.304, 5.275], [8.893, 6.696, 10.607], [5.268, 10.115, 8.378], [1.043, 3.939, 8.03], [8.203, 4.44, 5.491], [-0.026, 8.65, 9.79], [6.396, 6.228, 11.589], [2.524, 2.136, 11.603], [2.051, 10.148, 12.395], [4.459, 1.349, 6.495], [4.068, 0.909, 13.342], [0.972, 0.906, 5.219], [5.81, 8.248, 10.068], [0.024, 10.211, 5.797], [2.186, 4.724, 11.565], [4.045, 9.175, 6.266], [6.638, 1.758, 11.02], [6.815, 3.069, 7.274], [0.403, 8.743, 5.276], [2.076, 5.134, 7.636], [9.358, 0.05, 8.487], [3.682, 5.298, 7.857], [0.218, 3.483, 5.082], [10.279, 6.094, 5.393], [7.656, 1.917, 5.156], [5.321, 7.427, 11.408], [10.211, 10.277, 13.986], [8.386, 4.576, 12.042], [6.124, 2.763, 12.123], [0.621, 7.326, 6.016], [3.841, 5.281, 9.459], [8.225, 1.556, 11.344], [6.359, 9.668, 9.529], [7.978, 9.674, 9.215], [2.228, 7.192, 5.805], [0.468, 7.016, 15.047], [4.264, 2.882, 5.966], [7.805, 0.562, 6.02], [8.265, 0.832, 7.566], [2.503, 1.107, 12.89], [6.355, 2.341, 9.554], [7.218, 4.886, 9.503], [6.435, 10.212, 6.016], [4.238, 3.925, 7.224], [2.822, 5.879, 10.597], [4.31, 6.599, 7.104], [1.541, 6.607, 9.917], [3.308, 7.849, 6.814], [1.561, 3.3, 11.088], [1.089, 7.789, 8.903], [10.087, 0.853, 9.681], [7.058, 3.302, 5.704], [9.627, 8.062, 11.163], [3.79, 6.887, 11.37], [5.545, 3.432, 5.087], [0.199, 7.421, 7.6], [0.027, 2.855, 11.458], [6.581, 6.212, 16.679], [5.261, 8.406, 12.666], [4.094, 4.268, 21.104], [0.212, 4.271, 22.578], [5.59, 9.521, 18.523], [2.837, 7.811, 17.348], [5.509, 6.023, 20.621], [2.98, 6.018, 20.816], [2.654, 0.767, 22.627], [5.107, 0.981, 16.098], [6.758, 2.517, 22.204], [0.168, 5.969, 18.426], [8.231, 6.019, 20.816], [6.758, 9.517, 22.205], [6.29, 2.574, 14.637], [1.77, 9.72, 17.246], [0.393, 5.578, 14.276], [7.903, 7.767, 22.628], [5.463, 4.271, 22.576], [5.507, 2.521, 20.619], [5.536, 6.081, 18.423], [1.509, 9.516, 22.206], [9.533, 7.677, 18.936], [9.135, 5.818, 17.01], [1.508, 6.017, 22.207], [4.095, 7.768, 21.106], [7.164, 8.772, 15.543], [9.326, 9.41, 17.163], [1.508, 2.517, 22.204], [0.213, 0.771, 22.578], [7.892, 4.74, 14.576], [9.346, 4.268, 21.104], [9.345, 7.77, 21.105], [0.212, 7.773, 22.58], [0.258, 2.522, 20.621], [9.317, 2.773, 13.863], [9.824, 0.772, 18.943], [8.393, 9.335, 14.002], [8.13, 7.689, 16.849], [2.981, 9.517, 20.816], [3.793, 5.992, 17.151], [7.65, 4.539, 16.567], [7.904, 0.767, 22.627], [7.962, 2.73, 17.486], [8.6, 0.81, 17.24], [6.925, 4.603, 18.814], [2.653, 7.765, 22.629], [2.98, 2.52, 20.815], [10.33, 1.842, 16.472], [8.23, 9.519, 20.816], [3.217, 0.718, 17.217], [2.654, 4.267, 22.63], [9.717, 4.255, 19.046], [9.344, 0.769, 21.103], [4.373, 0.771, 18.883], [6.179, 2.781, 18.634], [8.172, 0.655, 15.312], [4.094, 0.769, 21.104], [5.462, 0.772, 22.577], [0.26, 6.023, 20.622], [8.231, 2.519, 20.814], [5.462, 7.771, 22.58], [0.285, 9.309, 18.55], [0.259, 9.521, 20.62], [1.992, 1.642, 18.43], [4.227, 9.306, 17.038], [6.759, 6.017, 22.206], [5.509, 9.521, 20.622], [4.286, 7.76, 18.992], [6.911, 0.594, 18.368], [7.904, 4.267, 22.629], [0.357, 2.632, 18.397], [0.989, 9.122, 13.262], [6.456, 0.829, 14.955], [1.018, 6.801, 16.598], [1.579, 8.09, 14.554], [6.81, 7.945, 18.431], [1.576, 7.655, 18.856], [4.355, 4.161, 18.978], [10.386, 1.518, 14.629], [0.289, 7.884, 12.251], [3.274, 2.784, 16.326], [9.451, 7.694, 14.992], [6.71, 10.514, 13.46], [4.893, 2.69, 15.668], [9.54, 4.636, 13.64], [5.148, 10.165, 12.598], [5.641, 3.705, 16.855], [1.468, 4.366, 17.998], [7.406, 3.301, 13.345], [1.572, 1.696, 14.079], [3.204, 4.246, 17.492]]}, "run_times": ["melt and quench of 2 cells with the learned potential PET-MAD, 64 runs (164 atoms): 2,013 to 5,082 s each on 4 vCPUs (AMD EPYC, Intel Xeon).", "r²SCAN relaxation, 128 runs (164 atoms): 107 to 628 s each on 16 vCPUs (AMD EPYC, Intel Xeon).", "HSE06 single point, 4 runs (164 atoms): 346 to 918 s each on 16 vCPUs (AMD EPYC, Intel Xeon)."]}